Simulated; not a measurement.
{"formula": "Hf3TiN2", "space_group": "Amm2", "property": "surface energy and work function", "of": {"face": "(0 1 1)", "terminations": ["half a plane of N, with Hf at 1.04 Å beneath it as cut", "half a plane of N, with Hf at 1.12 Å, Hf at 1.60 Å, N at 2.73 Å and Ti at 3.71 Å beneath it as cut"]}, "method": {"name": "r²SCAN on a slab", "program": "dft", "known_error": "In our r²SCAN tests, work functions were 0.2 eV too low on average and up to 0.7 (37 faces of 16 crystals), and five elements' mean surface energies within 21% of measurement; compounds' are untested."}, "notes": ["The surface stress is rough: in our test on one face of a metal, it went from 0.8 to 1.9 N/m with the mesh and the thickness.", "The cut leaves half of one plane on each side, and a face that ends in a whole plane can have very different values.", "The cut breaks 23.9 Hf–Hf (3.11 to 3.69 Å), 14.9 Hf–N (2.22 to 2.23 Å), 11.9 Hf–Ti (3.12 Å) and 3.0 Ti–N (2.12 Å) bonds per nm², for the two new faces together.", "The slab's two sides differ, so its energy and stress are their means, and any pair of numbers is in the order of the terminations.", "The slab is bare and stoichiometric. A learned potential (PET-OMat) chose its cut and starting positions, from which r²SCAN relaxed it, with its middle held. A reconstruction may have been missed, and no other thickness was tried.", "The values leave out spin–orbit coupling."], "structure": {"cell": {"a": 3.198, "b": 7.536, "c": 7.269}, "sites": [["Hf", "2a", 0, 0, 0], ["Hf", "4e", 0.5, 0.2068, 0.298], ["Ti", "2a", 0, 0, 0.5968], ["N", "2a", 0, 0, 0.3058], ["N", "2b", 0.5, 0, 0.7848]], "relaxed_in": "r²SCAN", "starting_structure": "a calculated one from the Open Quantum Materials Database", "slab": {"atoms": 36, "thickness_A": 15.7, "surface_cell": {"a": 5.24, "b": 6.4, "gamma": 90.0}}}, "values": {"mean_surface_energy_J_per_m2": 2.57, "work_function_eV": [4.23, 4.5], "mean_tensile_surface_stress_averaged_over_directions_N_per_m": 0.9, "outer_atoms_move_out_from_slab_middle_A": [{"N": -0.39}, {"N": -0.34}]}, "ground_state": {"method": "r²SCAN", "program": "dft", "energy_above_hull_meV_per_atom": 35, "magnetic_order": "none"}, "notes_on_the_results": {"notes": ["Another cut of this face gives 2.78 J/m², as the mean of its two sides.", "Another cut of this face gives 2.58 J/m², as the mean of its two sides."]}, "run_times": {"this_property": ["The learned potential PET-OMat, first guess at the structure, which DFT may not use (6 atoms): 8 s on 4 vCPUs (AMD EPYC).", "The learned potential PET-OMat, screening and relaxations of candidate slabs, 3 runs (at most 112 atoms): from 33 s (1 face) to 3.2 min (13 faces) on 16 vCPUs, summing to 4.6 min.", "r²SCAN relaxation in a fixed cell (24 atoms, 60 k-points, cell with vacuum, 5 steps): 44 s on 16 vCPUs (AMD EPYC).", "r²SCAN single point, 3 runs: from 93 s to 2.0 min (both of those: 6 atoms, 2,448 k-points) on 4 vCPUs, summing to 5.5 min.", "r²SCAN relaxation in a fixed cell, 4 runs (cell with vacuum): from 38 s (24 atoms, 60 k-points, 6 steps) to 2.6 min (36 atoms, 48 k-points, 8 steps) on 16 vCPUs (AMD EPYC), summing to 5.5 min.", "r²SCAN single point, 7 runs: from 23 s (6 atoms, 2,431 k-points) to 1.8 min (36 atoms, 99 k-points, cell with vacuum) on 16 vCPUs (AMD EPYC), summing to 6.5 min.", "Together these used 5.0 vCPU-hours.", "These runs were for 5 cuts of its faces together."]}}